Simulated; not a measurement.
{"formula": "Rb2GeB4O9", "space_group": "P2_1", "property": "elastic stiffness", "method": {"name": "r²SCAN, from the stresses under strains of about 1% with the atoms relaxed, at 0 K", "program": "dft", "known_error": "In our tests of r²SCAN on semiconductors and insulators without moments, the bulk modulus was typically 6% from the measured one (167 crystals), and the shear modulus 4%, mostly too high (57)."}, "notes": ["The constants are the independent ones, in Voigt's notation, with x along a and y in the plane of a and b.", "The first three moduli are a polycrystal's, as Hill's means of Reuss's and Voigt's bounds, and they give the sound speeds and the Debye temperature. The hydrostatic bulk modulus is a single crystal's, in the limit of zero pressure. The minimum conductivity is Cahill's estimate of what vibrations alone would carry in the same solid fully disordered, at high temperature, and isn't the crystal's.", "An elastically stable crystal can still have unstable vibrations.", "The remaining notes are on the crystal's structure and ground state.", "The gap in r²SCAN is typically 20 to 30% too narrow, by our tests."], "structure": {"cell": {"a": 6.623, "b": 9.941, "c": 13.247, "beta": 90.39}, "sites": [["Rb", "2a", 0.2069, 0, 0.1266], ["Rb", "2a", 0.2456, 0.7248, 0.3843], ["Rb", "2a", 0.2719, 0.7218, 0.8643], ["Rb", "2a", 0.2787, 0.9426, 0.6182], ["Ge", "2a", 0.2424, 0.2161, 0.3699], ["Ge", "2a", 0.2553, 0.2257, 0.8837], ["B", "2a", 0.0062, 0.5281, 0.1754], ["B", "2a", 0.0985, 0.5527, 0.6613], ["B", "2a", 0.1578, 0.39, 0.0442], ["B", "2a", 0.1634, 0.4115, 0.5157], ["B", "2a", 0.3063, 0.3907, 0.2074], ["B", "2a", 0.3637, 0.4173, 0.7447], ["B", "2a", 0.4303, 0.5495, 0.5934], ["B", "2a", 0.4559, 0.5297, 0.0754], ["O", "2a", 0.0155, 0.9754, 0.9195], ["O", "2a", 0.0224, 0.4637, 0.5792], ["O", "2a", 0.0643, 0.1314, 0.2967], ["O", "2a", 0.0826, 0.3095, 0.9591], ["O", "2a", 0.0916, 0.3115, 0.4531], ["O", "2a", 0.1169, 0.1332, 0.7932], ["O", "2a", 0.1419, 0.4825, 0.2448], ["O", "2a", 0.1696, 0.4614, 0.7464], ["O", "2a", 0.2336, 0.3087, 0.1253], ["O", "2a", 0.2657, 0.6331, 0.6264], ["O", "2a", 0.3159, 0.4854, 0.0073], ["O", "2a", 0.3589, 0.4542, 0.5122], ["O", "2a", 0.3909, 0.3123, 0.2894], ["O", "2a", 0.4028, 0.1248, 0.4495], ["O", "2a", 0.4158, 0.1287, 0.9609], ["O", "2a", 0.4294, 0.3208, 0.8133], ["O", "2a", 0.4744, 0.4813, 0.1711], ["O", "2a", 0.494, 0.9637, 0.3203]], "relaxed_in": "r²SCAN", "starting_structure": "a measured one from the Crystallography Open Database"}, "values": {"bulk_modulus_GPa": 39.9, "shear_modulus_GPa": 21.2, "young_modulus_GPa": 54.0, "poisson_ratio": 0.27, "elastically_stable": true, "elastic_constants_GPa": {"C11": 68.0, "C12": 35.0, "C13": 14.1, "C22": 61.5, "C23": 38.6, "C33": 61.6, "C44": 29.8, "C55": 24.7, "C66": 31.5, "C15": 9.1, "C25": -0.7, "C35": -8.8, "C46": -1.5}, "density_g_per_cm3": 3.28, "hydrostatic_bulk_modulus_GPa": 39.1, "bulk_modulus_bounds_GPa": [39.1, 40.7], "shear_modulus_bounds_GPa": [18.2, 24.1], "universal_anisotropy_index": 1.6, "bulk_over_shear_modulus": 1.88, "young_moduli_along_x_y_z_GPa": [43.8, 26.7, 34.1], "linear_compressibilities_along_x_y_z_per_TPa": [10.9, 2.31, 12.4], "longitudinal_sound_speed_km_per_s": 4.56, "transverse_sound_speed_km_per_s": 2.54, "mean_sound_speed_km_per_s": 2.83, "debye_temperature_K": 353, "minimum_lattice_thermal_conductivity_W_per_m_K": 0.94}, "ground_state": {"method": "r²SCAN", "program": "dft", "energy_above_hull_meV_per_atom": 0, "magnetic_order": "none"}, "run_times": {"this_property": ["r²SCAN relaxation in a fixed cell for the elastic constants, 9 runs (64 atoms, 24 k-points): from 57 s (3 steps) to 2.9 min (7 steps) on 16 vCPUs (Intel Xeon), summing to 16 min."]}}